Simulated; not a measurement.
{"formula": "TiTaNi14", "space_group": "P4/mmm", "property": "electric field gradients and quadrupole couplings", "method": {"name": "r²SCAN", "program": "our DFT code", "known_error": "In our tests on 74 crystals, none a known magnet or with a U, 83 quadrupole couplings lay typically 10% from the measured ones, but small ones can be far off, and in four salts with nearly degenerate d orbitals Fe's Mössbauer splittings were mostly 1.6 to 3 times too large."}, "notes": ["The gradients are for atoms at rest. Vzz is the tensor's principal value of largest size. A coupling is the size of eQVzz/h, for the isotope's tabulated quadrupole moment Q (Stone, IAEA, INDC(NDS)-0833, 2021). A site's number counts its element's sites in the structure's order.", "Spin–orbit coupling is left out, which can move the gradients at and beside Ta. In our tests it moved some heavy elements' by next to nothing, and Bi's in Bi₂Se₃ by over half.", "The remaining notes are on the crystal's structure and ground state.", "r²SCAN can give a metal moments that are too large, or that the real one lacks, and can choose the wrong order."], "caution": "Some of these results are doubtful; see the notes after them.", "values": {"sites": {"Ti": {"Vzz_1e21_V_per_m2": 0.36, "asymmetry": 0.95, "Vzz_axis": "at right angles to c (towards a neighbouring Ni)", "isotope": "49Ti", "quadrupole_coupling_size_MHz": 2.12, "highest_NQR_line_MHz": 0.411}, "Ta": {"Vzz_1e21_V_per_m2": 1.21, "asymmetry": 0.39, "isotope": "181Ta", "quadrupole_coupling_size_MHz": 92.8, "highest_NQR_line_MHz": 19.6}, "Ni1": {"Vzz_1e21_V_per_m2": 1.83, "asymmetry": 0.72, "isotope": "61Ni", "quadrupole_coupling_size_MHz": 7.18, "highest_NQR_line_MHz": 3.89}, "Ni2": {"Vzz_1e21_V_per_m2": 2.37, "asymmetry": 0.33, "isotope": "61Ni", "quadrupole_coupling_size_MHz": 9.3, "highest_NQR_line_MHz": 4.73}, "Ni3": {"Vzz_1e21_V_per_m2": 2.56, "asymmetry": 0.69, "isotope": "61Ni", "quadrupole_coupling_size_MHz": 10.0, "highest_NQR_line_MHz": 5.39}, "Ni4": {"Vzz_1e21_V_per_m2": -4.72, "asymmetry": 0.16, "isotope": "61Ni", "quadrupole_coupling_size_MHz": 18.5, "highest_NQR_line_MHz": 9.29}, "Ni5": {"Vzz_1e21_V_per_m2": 0.62, "asymmetry": 0.19, "isotope": "61Ni", "quadrupole_coupling_size_MHz": 2.41, "highest_NQR_line_MHz": 1.21}}}, "structure": {"cell": {"a": 5.029, "c": 7.057}, "sites": [["Ti", "1a", 0, 0, 0], ["Ta", "1c", 0.5, 0.5, 0], ["Ni", "1b", 0, 0, 0.5], ["Ni", "1d", 0.5, 0.5, 0.5], ["Ni", "2e", 0, 0.5, 0.5], ["Ni", "2f", 0, 0.5, 0], ["Ni", "8r", 0.2485, 0.2485, 0.2576]], "relaxed_in": "r²SCAN", "starting_structure": "a calculated one from the Alexandria database"}, "ground_state": {"method": "r²SCAN", "program": "our DFT code", "energy_above_hull_meV_per_atom": 33, "magnetic_order": "ferromagnetic"}, "notes_on_the_results": {"notes": ["The gradient at Ni1, Ni2, Ni3, Ni4 and Ni5 is less sure than the known error says. In our repeats of gradients over 0.3 × 10²¹ V/m² that passed our other checks, our DFT code's and VASP's sizes differed by over a quarter at 17 of 48 sites of Ni and 12 of 44 of Ir, against 4% of all others.", "At Ta, Ni1, Ni2, Ni3, Ni4 and Ni5, a coarser mesh of k-points may change the gradient by up to a quarter, or by 0.04 × 10²¹ V/m² where it is small.", "The gradients are those of the magnetic state, whose order, uneven filling of the orbitals or slight distortion can give a site a gradient or an asymmetry that the structure's symmetry forbids. Where it makes a site's atoms differ, the largest is given. Vzz runs from +1.21 to +2.56 at Ni3 and from −4.72 to −4.11 at Ni4. An NQR line leaves out the hyperfine field of that order, which would split it.", "Where the asymmetry is near 1, Vzz's sign and axis say little.", "The remaining notes are on the crystal's structure and ground state.", "In its magnetic order, a distortion shifts atoms by up to 0.01 Å, which is averaged out in the structure that is given."]}, "run_times": {"this_property": ["Our DFT code, r²SCAN single point with electric field gradients, 2 runs (16 atoms, spin-polarised): 2.5 min (490 k-points) and 6.0 min (1,120 k-points) on 16 vCPUs (Intel Xeon)."]}}